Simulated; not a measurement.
{"formula": "CaSO3", "space_group": "Ama2", "property": "relaxed structure and formation energy", "method": {"name": "r²SCAN", "program": "dft", "known_error": "On oxides and halides in our tests, it missed measured formation enthalpies by 0.07 eV per atom and volumes by 1% on average. Its competing phases and elements may have used any of our builds. Put on one zero, their energies agreed within 0.13 meV per atom in nine of ten, but about one magnetic run in fifty ended in another state."}, "notes": ["A learned potential took the relaxation's first steps, and DFT finished it. No distortion of lower symmetry was looked for, except any that an order of spins or orbitals brings, so the crystal may be unstable against one.", "The hull is built from a list of measured and predicted phases of these elements, in the same method. Most of those were relaxed by a learned potential and then loosely by DFT, which in a few left the potential's cell as it was.", "A label such as O1 counts that element's sites, in the structure's order.", "The formation energy is relative to fcc Ca, orthorhombic S₈ and O₂ molecules.", "The gap in r²SCAN is typically 20 to 30% too narrow, by our tests."], "values": {"formation_energy_eV_per_atom": -2.257, "energy_above_hull_meV_per_atom": 142, "cohesive_energy_eV_per_atom": 4.97, "band_gap_eV": 5.21, "gap_is_direct": true, "least_direct_gap_eV": 5.21, "density_g_per_cm3": 2.86, "volume_Å3_per_atom": 13.96, "magnetic_order": "none", "dimensions_of_bonding": 3, "is_polar": true, "nearest_neighbours_Å": {"S–O": 1.53, "Ca–O": 2.38}, "neighbours": {"Ca": "6 O (2 at 2.38, 2 at 2.39 and 2 at 2.43 Å) [distorted CaO₆ trigonal prism]", "S": "3 O at 1.53 Å", "O1": "1 S at 1.53 Å and 2 Ca at 2.38 Å", "O2": "1 S at 1.53 Å and 2 Ca at 2.39 and 2.43 Å"}, "lowest_mixture_of_other_formulas": [{"formula": "CaSO4", "space_group": "Cmcm", "share_of_atoms": 0.9, "formation_energy_eV_per_atom": -2.392, "structure_is_from": "the Materials Project"}, {"formula": "CaS", "space_group": "Fm-3m", "share_of_atoms": 0.1, "formation_energy_eV_per_atom": -2.461, "structure_is_from": "the Materials Project"}], "energy_above_that_mixture_meV_per_atom": 142}, "measured": ["Measured on CaSO3 (phase not stated): formation enthalpy -1159.4 kJ/mol (298 K).", "Measured on CaSO3 (phase not stated): formation enthalpy -1156 kJ/mol (298 K)."], "structure": {"cell": {"a": 8.321, "b": 7.001, "c": 4.793}, "sites": [["Ca", "4a", 0, 0, 0], ["S", "4b", 0.25, 0.0731, 0.4666], ["O", "4b", 0.25, 0.0747, 0.7865], ["O", "8c", 0.1008, 0.1893, 0.3868]], "relaxed_in": "r²SCAN", "before_relaxation": {"source": "a calculated one from the Alexandria database", "space_group": "Ama2", "cell": {"a": 8.412, "b": 7.049, "c": 4.882}, "sites": [["Ca", "4a", 0, 0, 0], ["S", "4b", 0.25, 0.0732, 0.4697], ["O", "4b", 0.25, 0.0791, 0.7867], ["O", "8c", 0.1013, 0.1887, 0.387]]}}, "notes_on_the_results": {"notes": ["Through its 6 O, Ca shares corners with 6 Ca (Ca–O–Ca 122 to 123°) and 6 S. Through its 3 O, S shares corners with 6 Ca.", "Another structure of this formula, one built by analogy with a form of CaSeO₃, in space group P2_1/c, lies 57 meV per atom below the crystal. That structure has a formation energy of −2.314 eV per atom and 13.1 Å³ per atom, and is listed with 20 atoms in its primitive cell. On its own mesh of k-points, that structure's gap is 5.3 eV in r²SCAN.", "No moments survive from a start with parallel spins.", "The band gap is direct, at the zone-boundary point k = (0.5, 0.5, 0.5). The valence bands are as high at the zone-boundary point k = (0, 0.5, 0.5), to within 0.01 eV. Here k is in the reciprocal axes of the conventional cell."]}, "run_times": {"relaxation_and_ground_state": ["The learned potential PET-MAD, first guess at the structure, which DFT may not use (10 atoms): 12 s on 4 vCPUs (AMD EPYC).", "r²SCAN single point, 2 runs (10 atoms): 7 s (72 k-points, spin-polarised) and 11 s (288 k-points) on 4 vCPUs (AMD EPYC).", "r²SCAN relaxation (10 atoms, 72 k-points, 7 steps): 22 s on 4 vCPUs (Intel Xeon).", "r²SCAN single point with band energies, 3 runs (10 atoms, 96 k-points): from 7 s (bands at 10 k-points) to 14 s (bands at 91 k-points) on 4 vCPUs (AMD EPYC), summing to 30 s.", "Together these used 5.5 vCPU-minutes."]}}